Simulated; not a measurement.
{"formula": "TiBr2", "space_group": "P-3m1", "property": "Bader charges", "method": {"name": "r²SCAN+U+rVV10 (U = 1.4 eV on Ti), with Bader's analysis of the density", "program": "our DFT code", "known_error": "In our tests on over 100 crystals, our DFT code's and VASP's mean charges of an element differed by 0.01 e in the median, and by about 0.3 e at most, in perchlorates, where our DFT code's match a calculation with all the electrons."}, "notes": ["A Bader charge is not an oxidation state: in a salt it's usually smaller, and in an alloy it also counts how the atoms share the space.", "Our own script averages the atoms' charges, and gives any maximum of the density on a bond between two like atoms of a non-metal or metalloid to those atoms.", "The remaining notes are on the crystal's structure and ground state.", "In our tests on five chlorides and bromides, the gap in r²SCAN with a U was up to 1.5 eV too narrow.", "r²SCAN+U+rVV10 can choose the wrong magnetic order, or give one to a crystal that really has none."], "caution": "The crystal's structure or ground state is in some doubt; see the notes after the results.", "structure": {"cell": {"a": 3.894, "c": 6.214}, "sites": [["Ti", "1a", 0, 0, 0], ["Br", "2d", "1/3", "2/3", 0.2443]], "relaxed_in": "r²SCAN+U+rVV10 (U = 1.4 eV on Ti)", "starting_structure": "a calculated one from the Materials Project"}, "values": {"mean_charges_e": {"Ti": 1.46, "Br": -0.73}, "mean_basin_volumes_Å3": {"Ti": 12.6, "Br": 34.5}}, "ground_state": {"method": "r²SCAN+U+rVV10", "program": "our DFT code", "energy_above_hull_meV_per_atom": 0, "magnetic_order": "antiferromagnetic"}, "notes_on_the_results": {"notes": ["The remaining notes are on the crystal's structure and ground state.", "In its magnetic order, a distortion strains the crystal by up to 0.4%, which is averaged out in the structure that is given."]}, "run_times": {"this_property": ["Our DFT code, r²SCAN+U+rVV10 single point with Bader charges (6 atoms, 288 k-points, spin-polarised): 12 s on 16 vCPUs (AMD EPYC)."]}}